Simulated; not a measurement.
{"material": "amorphous C₅₀H₅₀ at 2.273 g/cm³", "nominal_atomic_percent": {"C": 50.0, "H": 50.0}, "how_its_cells_were_made": "Learned potentials (NEPs) cooled 6 melts of about 152 atoms (starting temperature 4000 K) at 8.8 K/ps, at the stated density. Of several coolings of each, the amorphous one of lowest energy was annealed by the learned potential PET-MAD. The amorphous ones were 6 from NEP89. VASP, in r²SCAN+rVV10 without spin, then relaxed each glass's atoms at 0 K. Springs hindered gas molecules from forming while it was hot. The density is an input. So fast a quench leaves far more dangling bonds than a real film has, and the composition may really crystallise or unmix.", "cells": 6, "density": {"method": "It's an input.", "g_per_cm3": 2.27}, "pressure": {"method": "The static pressure at that density, in r²SCAN+rVV10 by our DFT code.", "known_error": "It was within 1.5 GPa of VASP's in 19 films. It depends on the quench, and isn't a prediction of a deposited film's stress.", "caution": "Some of these results are doubtful; see the notes after them.", "gpa": 31.5, "notes_on_the_results": {"caution": ["At this density the quenched network is strongly compressed, so the values below aren't those of a film that is free of stress."]}}, "thermal_conductivity": {"method": "Calculated by the harmonic theory of Allen and Feldman, in r²SCAN+rVV10 without spin, by our plane-wave PAW DFT code. That relaxed each cell's atoms again at its volume, to 0.003 eV/Å, and found its force constants by perturbation theory, at 500 eV and the k-point (¼, ¼, ¼). They were interpolated to 4×4×4 wavevectors, with the long-ranged forces of the Born charges. Those forces are left out in cells 1, 2 and 4, where the filled and empty levels at that k-point, which may be a defect's, lie within 0.5 eV, and the levels there are smeared by 0.05 eV. A mode's diffusivity sums its couplings to the others by the heat flux, and we gave that sum's delta function a Gaussian's standard deviation of 2.6 to 2.7 meV, which is four spacings of the lower half of the modes. The modes have Bose–Einstein statistics, and the structure is frozen at every temperature. Anharmonicity, the long free paths of sound waves, any electrons' heat and a film's interfaces are left out.", "known_error": "It failed its check, and can read far too low. For 17 films of silicon nitride, silicon and carbon at room temperature, it gave a median 0.7 of the measured value, and 0.4 to 1.0 for eight in ten. It told them apart no better than one constant does. Hydrogenated silicon came out at a third of the measured value, and a bulk diamond-like carbon at under a tenth. Three carbon films read 0.8 to 1.5 at room temperature, and 0.4 to 0.9 at 100 K.", "numerical_tests": "In tests on ten networks' cells, more k-points moved the value at 300 K by 1% or less, and the Born charges' forces by up to 3%. Twice the atoms raised silicon's by 11%. VASP's force constants, with our own sum, agreed within about 1% in one cell.", "cautions": ["Some of these results are doubtful; see the notes after them."], "at_300_k_w_per_m_k": 1.38, "its_standard_error_over_the_cells": 0.02, "by_cell_at_300_k_w_per_m_k": {"1": 1.39, "2": 1.44, "3": 1.3, "4": 1.44, "5": 1.34, "6": 1.38}, "thermal_diffusivity_at_300_k_mm2_per_s": 0.686, "by_temperature_w_per_m_k": {"100 K": 0.406, "150 K": 0.701, "200 K": 0.963, "250 K": 1.19, "300 K": 1.38, "400 K": 1.69, "500 K": 1.91, "600 K": 2.07}, "notes_on_the_results": {"cautions": ["In cells 2, 4 and 6, halving or doubling the Gaussian changes the value at 300 K by 11%.", "In every cell, halving or doubling the Gaussian changes the value at 100 K by 19 to 32%."]}}, "minimum_thermal_conductivity": {"method": "Cahill and Pohl's formula, for comparison, with the speeds of sound from Voigt's averages of VASP's r²SCAN+rVV10 elastic constants. For those a learned potential proposed how the ions follow a strain.", "known_error": "For 17 films, the value at 300 K was a median 0.75 of the measured one, and 0.55 to 1.5 for eight in ten. It told them apart no better than one constant does.", "longitudinal_and_transverse_speeds_km_per_s": [12.9, 6.99], "at_300_k_w_per_m_k": 2.1, "at_high_temperature_w_per_m_k": 5.3}, "thermodynamics": {"method": "Our harmonic sums over the same r²SCAN+rVV10 modes of our DFT code, at constant volume.", "known_error": "They weren't checked against measurements. They leave out anharmonicity, expansion, the glass transition and the configurational entropy.", "heat_capacity_j_per_g_k": {"100 K": 0.132, "150 K": 0.29, "200 K": 0.473, "250 K": 0.673, "300 K": 0.886, "400 K": 1.31, "500 K": 1.69, "600 K": 2.0}, "vibrational_entropy_at_300_k_j_per_k_and_mole_of_atoms": 3.33, "zero_point_energy_mev_per_atom": 257.0}, "vibrations": {"method": "Our sums over the same harmonic r²SCAN+rVV10 modes and Allen–Feldman diffusivities of our DFT code, with the cells pooled. A participation ratio is 1 where all atoms share a mode's energy equally.", "known_error": "They weren't checked against measurements. In four cells of various glasses, VASP's wavenumbers agreed within about 5 cm⁻¹ (root mean square). So small a cell describes the lowest band poorly, and overstates a localised mode's participation ratio.", "columns": ["per cent of the modes", "their mean diffusivity in mm²/s", "per cent of the conductivity at 300 K", "their mean participation ratio at Γ", "per cent of the infrared intensity at Γ, by the Born charges of cells 3, 5 and 6"], "by_wavenumber_per_cm": {"0 to 200": [1.7, 2.021, 21.2, 0.3, 0.1], "200 to 400": [7.1, 0.939, 35.1, 0.33, 1.0], "400 to 600": [9.3, 0.662, 24.7, 0.37, 2.7], "600 to 800": [8.3, 0.454, 10.4, 0.34, 5.4], "800 to 1000": [8.6, 0.283, 3.9, 0.33, 8.9], "1000 to 1200": [12.9, 0.226, 2.7, 0.37, 9.4], "1200 to 1400": [19.8, 0.175, 1.7, 0.36, 16.4], "1400 to 1600": [13.8, 0.087, 0.3, 0.19, 17.9], "1600 to 1800": [1.7, 0.012, 0.0, 0.03, 3.1], "1800 to 2000": [0.1, 0.0, 0.0, 0.01, 0.4], "2800 to 3000": [0.4, 0.001, 0.0, 0.01, 1.4], "3000 to 3200": [5.8, 0.006, 0.0, 0.01, 14.6], "3200 to 3400": [9.2, 0.006, 0.0, 0.02, 16.2], "3400 to 3600": [1.3, 0.001, 0.0, 0.01, 2.5]}}, "dielectric_response": {"method": "Perturbation theory in r²SCAN+rVV10 by our DFT code, on a shifted 2×2×2 mesh, with the ions' part from the harmonic modes at Γ. One soft mode can dominate that part in a cell, so these are medians over cells 3, 5 and 6.", "known_error": "These weren't checked against measurements, and defect levels in a quenched cell's gap can inflate them. In 16 cells the electronic constant was a median 7% above that of a method in VASP, and the static one 11%.", "electronic_dielectric_constant": 4.44, "static_dielectric_constant": 4.54, "mean_born_charges_e": {"C": -0.03, "H": 0.03}}, "run_times": ["r²SCAN+rVV10 relaxation, perturbation theory and Allen–Feldman sums in our DFT code, 3 runs (152 atoms): 351 to 509 s each on 16 vCPUs (AMD EPYC).", "r²SCAN+rVV10 relaxation, perturbation theory with a field and Allen–Feldman sums in our DFT code, 3 runs (152 atoms): 554 to 631 s each on 16 vCPUs (AMD EPYC)."]}